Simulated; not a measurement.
{"guest": "Ni", "face": "W(110)", "about": "Ni in place of W, from the face inwards. That bears on whether it gathers at the face of a growing film of W, or is buried in it.", "method": "Plane-wave PAW DFT in VASP 6.6.1, with its usual datasets at 450 eV. rev-vdW-DF2 made the structures, from the proposals of the learned potential PET-MAD. RPBE, BEEF-vdW and r²SCAN+rVV10 are single points on those, with all lengths scaled to each one's own lattice. The face is an ideal one, in a small cell with no other defect, and energies are electronic unless they say otherwise. The slab is W48, 11.1 Å thick with its lowest 16 atoms held, in a cell of 0.57 nm² by 24.7 Å. Its k-mesh is 3×3 for structures and 5×5 for energies, which are extrapolated from a Gaussian smearing of 0.2 eV, and have a dipole correction. The slab's runs have no spin, and each state was tested for a magnet from one start in rev-vdW-DF2. Against rev-vdW-DF2's, lengths are +0.8% in RPBE, +0.5% in BEEF-vdW, -0.1% in r²SCAN+rVV10. The guest is counted from ferromagnetic solid Ni, and the atom that it replaces from solid W.", "search": "One W atom was replaced in each of 3 of its planes. At each site, PET-MAD relaxed 32 starts up to 1.5 Å off the site, and DFT the lowest one or two that stayed within 2.4 Å of it and left the other atoms on theirs. Any structure in which whole planes of the film had slid was set aside, even if lower, since these values are for the unfaulted film. The guest may be lower between the atoms, on top of the face, or where a neighbour has filled the site, none of which is sought here, and nor is any barrier.", "known_errors": ["Our check against measurements, mostly quoted ones, had only lone atoms in pure metals, with no halogen and only two on a lattice site. It added the interstitials' zero-point energies. For the deepest H's energy against the enthalpy of solution in the bulk, in 14 cases (H), rev-vdW-DF2 was off by a mean 0.11 eV (24% of their mean size), and by 21% in the changes between them, which met our mark. The first figure is 42% in RPBE, 52% in BEEF-vdW and 23% in r²SCAN+rVV10. For the face's state against the deepest, beside the enthalpy of segregation, in 15 cases (C, S, Si and H), rev-vdW-DF2 was off by a mean 0.29 eV (23% of their mean size), and by 56% in the changes between them, which missed our mark. The first figure is 25% in RPBE, 25% in BEEF-vdW and 30% in r²SCAN+rVV10. Those on a lattice site were off by 0.70 eV (50%) and 0.75 eV (79%), against measurements that we had marked beforehand as weak.", "In random samples, the differences between a case's states and tops moved by a mean 0.01 eV (1% of their mean size) and at most 0.10 eV, in 174 cases, with two more k-points each way in rev-vdW-DF2. Lone atoms' formation energies then moved by a mean 0.01 eV (1% of their mean size) and at most 0.14 eV, in 171 cases. The Bader charges' grid wasn't tested.", "Our DFT code, a second code with its own datasets, differed on the energies between states and tops by a mean 0.02 eV (1% of their mean size) and at most 0.14 eV, in 122 cases, and in r²SCAN+rVV10 by a mean 0.02 eV (1% of their mean size) and at most 0.15 eV, in 122 cases. It didn't repeat the formation energies.", "On lattice sites, a larger slab moved those differences in rev-vdW-DF2 by a mean 0.11 eV (13% of their mean size) and at most 0.53 eV, in 18 cases, and the formation energies by a mean 0.09 eV (5% of their mean size) and at most 0.59 eV, in 20 cases.", "Between the atoms, a larger slab moved those differences in rev-vdW-DF2 by a mean 0.08 eV (4% of their mean size) and at most 0.37 eV, in 9 cases, and the formation energies by a mean 0.05 eV (4% of their mean size) and at most 0.20 eV, in 9 cases.", "With three times the starts, on the same potential, 1 of 119 states and 1 of 15 tops were new or over 0.05 eV lower."], "sites": [{"site_under_the_outermost_atoms_Å": 0.0, "the_guest_lies": "in the site", "formation_energy_eV": {"rev-vdW-DF2": 0.05, "RPBE": 0.05, "BEEF-vdW": 0.01, "r²SCAN+rVV10": 0.24, "range": "0.23 eV, of values near zero", "signs": "too near zero to tell"}, "energy_over_that_at_4.4_Å_eV": {"rev-vdW-DF2": -1.02, "RPBE": -1.0, "BEEF-vdW": -1.08, "r²SCAN+rVV10": -1.05, "range": "0.08 eV, 8% of their mean size", "signs": "agree"}, "in_rev-vdW-DF2": {"move_off_the_site_Å": 0.18, "height_over_the_clean_face's_outermost_atoms_Å": -0.18, "nearest_neighbours_Å": {"W": [2.57, 2.57, 2.77, 2.77, 2.77, 2.77, 2.96, 2.96]}, "bader_charge_e": -0.41, "largest_move_of_a_film_atom_Å": 0.04, "it_and_its_neighbours_Å": "Ni 0.00 0.00 -0.18; W -1.31 0.93 -2.19; W 1.31 -0.93 -2.19; W 0.01 2.76 -0.01; W -2.61 -0.93 -0.01; W 2.61 0.93 -0.01; W 0.00 -2.77 -0.01; W -1.27 -1.80 -2.16; W 1.28 1.80 -2.16"}}, {"site_under_the_outermost_atoms_Å": 2.2, "the_guest_lies": "in the site", "formation_energy_eV": {"rev-vdW-DF2": 0.94, "RPBE": 0.93, "BEEF-vdW": 0.96, "r²SCAN+rVV10": 1.15, "range": "0.22 eV, 22% of their mean size", "signs": "agree"}, "energy_over_that_at_4.4_Å_eV": {"rev-vdW-DF2": -0.13, "RPBE": -0.11, "BEEF-vdW": -0.13, "r²SCAN+rVV10": -0.13, "range": "0.02 eV, 16% of their mean size", "signs": "agree"}, "in_rev-vdW-DF2": {"move_off_the_site_Å": 0.14, "height_over_the_clean_face's_outermost_atoms_Å": -2.31, "nearest_neighbours_Å": {"W": [2.65, 2.65, 2.73, 2.73, 2.73, 2.73, 2.79, 2.8, 3.05, 3.05, 3.13, 3.14, 3.14, 3.14]}, "bader_charge_e": -0.3, "largest_move_of_a_film_atom_Å": 0.09, "it_and_its_neighbours_Å": "Ni 0.00 0.00 -2.31; W -1.30 0.92 -4.43; W 1.30 -0.92 -4.43; W -2.57 -0.91 -2.17; W 0.00 2.73 -2.17; W 0.00 -2.73 -2.17; W 2.57 0.91 -2.17; W -1.32 0.93 -0.03; W 1.32 -0.93 -0.03; W -1.28 -1.81 -4.41; W 1.28 1.81 -4.41; W -1.27 -1.79 -0.07; W 1.27 1.79 -0.07; W -2.56 1.81 -2.19; W 2.56 -1.81 -2.19"}}, {"site_under_the_outermost_atoms_Å": 4.4, "the_guest_lies": "in the site", "formation_energy_eV": {"rev-vdW-DF2": 1.07, "RPBE": 1.05, "BEEF-vdW": 1.09, "r²SCAN+rVV10": 1.28, "range": "0.23 eV, 20% of their mean size", "signs": "agree"}, "in_rev-vdW-DF2": {"move_off_the_site_Å": 0.07, "height_over_the_clean_face's_outermost_atoms_Å": -4.49, "nearest_neighbours_Å": {"W": [2.69, 2.69, 2.74, 2.74, 2.74, 2.74, 2.78, 2.78, 3.09, 3.09, 3.14, 3.15, 3.17, 3.18]}, "bader_charge_e": -0.31, "largest_move_of_a_film_atom_Å": 0.06, "it_and_its_neighbours_Å": "Ni 0.00 0.00 -4.49; W 1.30 -0.92 -6.66; W -1.30 0.92 -6.66; W 2.58 0.91 -4.44; W 0.00 2.74 -4.44; W 0.00 -2.74 -4.44; W -2.58 -0.92 -4.44; W 1.29 -0.92 -2.21; W -1.29 0.91 -2.21; W 1.28 1.81 -6.64; W -1.28 -1.81 -6.64; W 2.57 -1.82 -4.44; W -2.57 1.81 -4.44; W 1.28 1.81 -2.22; W -1.28 -1.81 -2.22"}}], "run_times": ["rev-vdW-DF2 single points on a crystal at several volumes in VASP, 2 runs (1 atoms): 356 to 403 s each on 16 vCPUs (AMD EPYC).", "RPBE single points on a crystal at several volumes in VASP, 2 runs (1 atoms): 21 to 41 s each on 16 vCPUs (AMD EPYC).", "BEEF-vdW single points on a crystal at several volumes in VASP, 2 runs (1 atoms): 228 to 380 s each on 16 vCPUs (AMD EPYC, Intel Xeon).", "r²SCAN+rVV10 single points on a crystal at several volumes in VASP, 2 runs (1 atoms): 94 to 106 s each on 16 vCPUs (AMD EPYC).", "a search with the learned potential PET-MAD, 4 runs (48 atoms): 30 to 47 s each on 16 vCPUs (AMD EPYC, Intel Xeon).", "rev-vdW-DF2 relaxation of a slab in VASP, with the learned potential PET-MAD choosing the steps, 5 runs (48 atoms): 576 to 947 s each on 16 vCPUs (AMD EPYC).", "rev-vdW-DF2 single point on a slab in VASP, with Bader's charges by critic2, 4 runs (48 atoms): 610 to 1,411 s each on 16 vCPUs (AMD EPYC, Intel Xeon).", "RPBE, BEEF-vdW and r²SCAN+rVV10 single points on a slab in VASP, 4 runs (48 atoms): 2,260 to 5,038 s each on 16 vCPUs (AMD EPYC, Intel Xeon).", "rev-vdW-DF2 test for spin in VASP, 4 runs (48 atoms): 1,117 to 8,128 s each on 16 vCPUs (AMD EPYC)."]}